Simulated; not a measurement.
{"material": "amorphous Nb₂₅Ni₂₅Ti₂₅Zr₂₅", "nominal_atomic_percent": {"Nb": 25.0, "Ni": 25.0, "Ti": 25.0, "Zr": 25.0}, "how_its_cells_were_made": "The learned potential PET-MAD-S 1.6 cooled 6 melts of about 96 atoms (starting temperature 1800 to 2200 K) at 14 to 17 K/ps, with its pressure corrected to DFT's, to 45% of their starting temperature, and then to 300 K in a few ps. VASP, in r²SCAN at one k-point, without spin, then relaxed each glass's atoms and volume at 0 K. So fast a quench leaves more disorder than a real glass has, and the composition may really crystallise or unmix.", "cell": "Number 1 of 6. One cell's values scatter about the glass's.", "atoms_in_the_cell": {"Nb": 24, "Ni": 24, "Ti": 24, "Zr": 24}, "structure": {"method": "A learned potential's quench, relaxed in r²SCAN by VASP.", "cubic_cell_side_angstrom": 11.822, "positions_angstrom": {"Nb": [[8.91, 4.66, 9.06], [9.72, 6.56, 3.74], [4.25, 6.75, 3.1], [2.37, 5.39, 9.82], [7.58, 2.1, 4.82], [8.26, 7.91, 5.9], [1.4, 1.48, 6.46], [11.03, 8.79, 4.53], [8.43, 0.78, 2.16], [3.04, 1.48, 1.23], [1.39, 3.27, 4.51], [8.62, 3.75, 2.89], [8.62, 7.94, 0.98], [6.02, 3.75, 6.75], [7.45, 9.31, 10.46], [9.14, 10.99, 9.05], [1.55, 10.25, 6.45], [6.12, 5.15, 1.37], [9.12, 11.44, 4.69], [8.94, 7.93, 8.56], [3.97, 5.98, 0.05], [3.64, 0.28, 7.63], [4.33, 8.3, 10.26], [11.53, 4.93, 9.35]], "Ni": [[9.83, 9.77, 6.57], [1.16, 9.91, 0.79], [11.72, 11.2, 4.89], [8.6, 10.39, 0.67], [1.86, 6.27, 1.56], [6.44, 4.04, 9.21], [4.01, 9.49, 7.74], [5.29, 0.97, 11.51], [10.99, 4.59, 4.88], [6.03, 8.92, 5.23], [9.97, 0.32, 11.76], [5.6, 1.69, 9.23], [5.75, 1.08, 6.65], [4.09, 11.73, 2.97], [1.22, 7.84, 5.99], [0.89, 2.09, 2.22], [5.93, 6.43, 5.7], [0.62, 0.02, 8.82], [7.23, 6.06, 7.75], [0.12, 7.47, 9.48], [0.2, 5.98, 11.66], [10.35, 4.12, 11.47], [3.32, 8.21, 1.22], [0.97, 2.68, 8.71]], "Ti": [[3.98, 10.8, 5.43], [7.01, 6.92, 3.42], [6.11, 8.32, 8.03], [0.76, 0.28, 11.61], [6.32, 10.98, 1.19], [5.34, 10.95, 9.58], [2.24, 7.83, 8.23], [7.62, 0.44, 10.87], [3.78, 7.96, 5.68], [4.81, 3.45, 11.01], [1.76, 0.39, 3.8], [11.37, 7.8, 1.75], [10.58, 2.22, 1.15], [10.76, 3.39, 7.14], [1.65, 7.93, 11.32], [6.05, 4.34, 3.96], [5.85, 8.11, 0.94], [2.19, 10.19, 9.63], [11.57, 9.47, 8.15], [6.32, 11.71, 4.01], [9.92, 6.86, 10.77], [4.92, 9.4, 3.17], [7.89, 3.1, 11.51], [8.9, 5.44, 1.0]], "Zr": [[7.95, 1.88, 8.1], [1.38, 5.06, 6.99], [1.18, 6.34, 4.03], [3.61, 10.58, 0.42], [11.54, 4.67, 2.14], [5.92, 2.15, 1.95], [8.21, 9.49, 3.25], [6.85, 6.32, 10.52], [10.8, 6.63, 6.83], [7.05, 10.73, 6.82], [3.29, 4.06, 2.37], [3.69, 5.01, 5.44], [4.21, 2.02, 4.77], [10.78, 9.7, 11.06], [10.53, 1.95, 9.87], [1.98, 9.23, 3.3], [1.47, 3.52, 11.59], [11.04, 10.99, 2.27], [8.44, 4.77, 5.78], [2.92, 1.22, 10.1], [3.65, 3.13, 7.99], [4.57, 5.94, 8.35], [10.72, 1.99, 4.26], [10.54, 0.49, 7.05]]}}, "density": {"method": "The volume that VASP's r²SCAN gave after the learned potential's quench.", "known_error": "Against 31 measured amorphous metals it was 3% high on average, and its root-mean-square error in a change was 9%.", "g_per_cm3": 7.01}, "resistivity": {"method": "Calculated by the Kubo–Greenwood formula, in r²SCAN without spin, by our plane-wave PAW DFT code, at 500 eV on a shifted 3×3×3 mesh. The formula's delta function is broadened to a half-width of 0.1 eV at 1/e of its height. The conductivity is averaged over the axes. The structure is VASP's relaxed one, with no thermal motion, so the temperature enters only by the Fermi function. Spin–orbit coupling, localisation beyond the cell, and a real sample's impurities, voids and surfaces are left out.", "known_error": "It narrowly missed our bar on 93 measured amorphous metals with under 40% of Mn, Fe and Co. It was about 10% low on average, and the root-mean-square error of the logarithm was 26% (32% among films), against 53% for one constant. By a split made afterwards, the 71 that are based on transition metals give 21% against 28%, with 83% of clearly different pairs in the right order, where our bar is 85%. All ten that measure over 300 µΩ cm came out at 0.4 to 0.7 of that. Only one of the 93 held nitrogen, and none was a boride or phosphide of an early transition metal.", "at_300_k_microohm_cm": 136.0, "at_other_broadenings_microohm_cm": {"0.05 eV": 144.0, "0.2 eV": 134.0, "0.4 eV": 134.0}, "notes_on_the_results": {"cautions": ["Among the checked alloys that were calculated at 100 to 200 µΩ cm, one constant did as well as this method (22%), so a small difference from another such alloy may not be real."]}}, "density_of_states": {"method": "Our sums over the same levels, in r²SCAN without spin, by our plane-wave PAW DFT code, each broadened by exp(−x²/s²) with s = 0.15 eV, and counting both spins.", "known_error": "It wasn't checked against measurements. A measured Sommerfeld coefficient is larger than the bare one, by the electrons' coupling to vibrations and spins.", "at_the_fermi_level_per_ev_and_atom": 1.1}, "run_times": ["r²SCAN ground state and Kubo–Greenwood sums in our DFT code (96 atoms): 377 s on 16 vCPUs (AMD EPYC)."]}